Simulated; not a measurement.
{"formula": "PbZnMnF6", "space_group": "P-31c", "property": "magnetic ground state among collinear orders", "method": {"name": "r²SCAN+U (U = 1.7 eV on Mn)", "program": "dft", "known_error": "On oxides and halides with a U in our tests, it told rightly whether a magnet has a net moment or is an antiferromagnet in 158 of 184, missed measured ordered moments by 0.3 μB on average, and gave an order to 10 of 11 that really have none. Its competing phases and elements may have used any of our builds. Put on one zero, their energies agreed within 0.13 meV per atom in nine of ten, but about one magnetic run in fifty ended in another state."}, "notes": ["The moments are spins alone, and a site's is that within a sphere whose radius is about 0.4 of its atom's shortest bond.", "The values with spin–orbit coupling rest on a further run, with no atom moved and the spins started along c. All the others leave it out.", "In our tests on five chlorides and bromides, the gap in r²SCAN with a U was up to 1.5 eV too narrow. We have tested no fluoride, whose gap may be several eV too narrow.", "With spin–orbit coupling a gap in r²SCAN+U is usually too narrow, so it needn't be nearer the real one than the gap without."], "caution": "Some of these results are doubtful; see the notes after them.", "values": {"magnetic_order": "ferromagnetic", "kind_of_order_is_decided_in_this_method": false, "net_moment_μB_per_formula_unit": 5.0, "magnetisation_T": 0.43, "site_moments_μB": {"Mn": 4.26}, "with_spin_orbit": {"sizes_of_spin_moments_μB": {"Mn": 4.26}, "net_spin_moment_μB_per_formula_unit": 5.0}, "without_it_on_the_same_k_points": {"sizes_of_spin_moments_μB": {"Mn": 4.26}, "net_spin_moment_μB_per_formula_unit": 5.0}}, "structure": {"cell": {"a": 5.47, "c": 10.389}, "sites": [["Pb", "2b", 0, 0, 0], ["Zn", "2c", "1/3", "2/3", 0.25], ["Mn", "2d", "2/3", "1/3", 0.25], ["F", "12i", 0.0116, 0.3695, 0.1422]], "relaxed_in": "r²SCAN+U (U = 1.7 eV on Mn)", "starting_structure": "a calculated one from the Alexandria database"}, "ground_state": {"method": "r²SCAN+U", "program": "dft", "energy_above_hull_meV_per_atom": 22}, "notes_on_the_results": {"notes": ["The lowest orders that were compared lie within 1 meV per magnetic atom of each other, so in this method the crystal would order only below about 10 K, if at all, unless other pairs of spins couple more strongly.", "The magnetic order is undecided, since the lowest states are too close to rank with confidence. One of them has opposed spins and no net moment, and the values are for another.", "This is the lowest state found from six collinear starts. With the full k-points, and relaxed only where that promised a gain, the best other state, in which the share of Mn–Mn pairs that are opposed is none at 5.47 Å and all at 6.08 Å, lies within 0.1 meV per Mn of it. The gap depends on the order: in r²SCAN+U and on the same k-points, another state, with opposed spins and no net moment, has a gap that is 0.18 eV wider."]}}